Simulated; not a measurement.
{"formula": "Mn2Hf3S8", "space_group": "C2/m", "property": "magnetic ordering temperature, exchange couplings and magnons", "method": {"name": "r²SCAN fit to collinear orders' energies, with a classical Monte Carlo", "program": "The DFT code and UppASD 6.0.2", "known_error": "On insulators in our tests, it came within a quarter of the measured ordering temperature for 8 of 17, and was mostly too high."}, "notes": ["The couplings are from the energies of collinear orders, with the relaxed crystal held. 16 runs were made, in cells of up to 26 atoms. The k-meshes have 32 to 72 points.", "The Curie–Weiss temperature is much rougher than an ordering temperature, and can have the wrong sign where couplings compete.", "With the same couplings, quantum spins S would have mean-field and Curie–Weiss temperatures (S + 1)/S times as large as these classical ones.", "For Cr, Mn, Fe and Ni, r²SCAN's couplings are about 1.2 to 2.2 times too strong (judging by Alaei et al., arXiv:2504.15764). Classical spins order too low, which partly hides that in the temperature.", "The values leave out spin–orbit coupling.", "The remaining notes are on the crystal's structure and ground state.", "r²SCAN can choose the wrong magnetic order, or give one to a crystal that really has none."], "caution": "Some of these results are doubtful; see the notes after them.", "structure": {"cell": {"a": 12.002, "b": 7.289, "c": 6.407, "beta": 95.86}, "sites": [["Mn", "4i", 0.2822, 0, 0.9371], ["Hf", "2a", 0, 0, 0], ["Hf", "4h", 0, 0.254, 0.5], ["S", "4i", 0.1173, 0, 0.3493], ["S", "4i", 0.3813, 0, 0.6271], ["S", "8j", 0.1262, 0.2385, 0.851]], "relaxed_in": "r²SCAN", "starting_structure": "a calculated one from the Alexandria database"}, "values": {"neel_temperature_K": null}, "ground_state": {"method": "r²SCAN", "program": "dft", "energy_above_hull_meV_per_atom": 40, "magnetic_order": "antiferromagnetic"}, "notes_on_the_results": {"notes": ["The fit is too poor for any of the figures below to be given as a value. Such a misfit comes from couplings of more than two spins, from orbitals that are filled differently in different orders, or from longer couplings than could be fitted.", "They are fitted to E = −Σ J e·e over pairs of unit vectors, so a positive J favours parallel spins. There are 7 couplings, out to 7.3 Å, which take in those of longer bonds. Of the couplings, 6 are too small to tell from none, and taken as none. The fit misses the energies by 4.1 meV per spin, where those energies span 12 meV per spin. The spins are Mn 5.0 μB, by the orders' net moments.", "The chief couplings in meV, each with the first atom's number of such neighbours and how their spins lie: Mn–Mn −4.53 (1 at 6.90 Å, opposed).", "All of one atom's couplings add up to: Mn +4.53 meV. In such a sum each counts as positive where it favours this order. In the model, parallel spins lie 4.5 meV per spin above this order, with the structure held.", "In the model this order is stable against every small turn, so no spiral, canting or other order lies lower.", "In a classical Monte Carlo (UppASD) it is disordered even at a twenty-fifth of the 18 K of mean field, so no ordering temperature or magnons are given. Its couplings of over a twentieth of the strongest join the spins only into small groups. The Curie–Weiss temperature is −18 K for these classical spins.", "The remaining notes are on the crystal's structure and ground state.", "Without a U, the gap in r²SCAN of a compound with moments on an open d shell can be several times too narrow."]}, "run_times": {"this_property": ["r²SCAN single point, 14 runs (26 atoms, spin-polarised): from 10 s (36 k-points) to 22 s (32 k-points) on 16 vCPUs (AMD EPYC), summing to 4.0 min.", "r²SCAN single point, 2 runs (13 atoms, 72 k-points, spin-polarised): 17 to 29 s each on 4 vCPUs (AMD EPYC).", "UppASD, classical Heisenberg Monte Carlo temperature scan with the model's ground state and spin waves (4 spins and 2 couplings per cell, supercells of some thousands of spins): 6 s on 16 vCPUs (AMD EPYC).", "Together these used 69 vCPU-minutes."]}}